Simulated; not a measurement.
{"formula": "K3CeY2S6", "space_group": "C2/m", "property": "refractive index and optical absorption", "method": {"name": "r²SCAN+rVV10 by independent particles, moved to HSE06's gap, without excitons, local fields, phonons or spin–orbit coupling", "program": "dft", "known_error": "We have no test on magnets, and in our tests on 54 other crystals with direct gaps over 1.2 eV, it missed the refractive index measured below the gap by 3% on average."}, "notes": ["Spin–orbit coupling, which is left out, splits a partly filled f shell, and may change the gap and this spectrum markedly.", "The onsets share the error of HSE06's gap. We have no test on such magnets, and in our tests on 44 magnetic insulators of 3d metals HSE06 missed the measured gap by 0.7 eV on average.", "Coordinates of k are in the reciprocal axes of the conventional cell.", "The remaining notes are on the crystal's structure and ground state.", "r²SCAN leaves the 4f electron of trivalent Ce at the Fermi level, which can make an insulator a metal. A partly filled 4f shell has several states in r²SCAN, and a calculation can end in one that is up to 0.1 eV per atom above the lowest.", "Beside the open 4f shell of trivalent Ce, Eu or Yb, the gap in r²SCAN+rVV10 usually opens at the 4f levels, and was 4 to 8 times too narrow in our tests on five oxides.", "r²SCAN+rVV10 can choose the wrong magnetic order, or give one to a crystal that really has none."], "caution": "Some of these results are doubtful; see the notes after them.", "structure": {"cell": {"a": 7.086, "b": 12.272, "c": 7.638, "beta": 108.04}, "sites": [["K", "2a", 0, 0, 0], ["K", "4g", 0, 0.3351, 0], ["Ce", "2d", 0, 0.5, 0.5], ["Y", "4h", 0, 0.1669, 0.5], ["S", "4i", 0.2258, 0, 0.706], ["S", "8j", 0.2403, 0.3286, 0.7064]], "relaxed_in": "r²SCAN+rVV10", "starting_structure": "a calculated one from the Alexandria database"}, "values": {"refractive_index_at_long_wavelengths": 2.0, "electronic_permittivity": 3.99, "refractive_index_at_589_nm": 2.05, "refractive_index_at_589_nm_by_polarisation": {"perpendicular to the ab plane": 1.98, "along a": 2.08, "along b": 2.08}, "birefringence_at_long_wavelengths": 0.085, "birefringence_at_589_nm": 0.098, "abbe_number": 26, "onset_of_direct_absorption_at_1_per_μm_eV": 3.13, "onset_above_band_gap_eV": 0.19, "onset_of_direct_absorption_at_10_per_μm_eV": 5.51, "direct_absorption_at_589_nm_per_μm": 0, "efficiency_of_an_ideal_solar_cell_0.5_μm_thick_by_direct_absorption_percent": 2.7}, "ground_state": {"method": "r²SCAN+rVV10", "program": "dft", "energy_above_hull_meV_per_atom": 4, "magnetic_order": "ferromagnetic", "kind_of_order_is_decided_in_this_method": false}, "notes_on_the_results": {"notes": ["Every transition is moved up by 2.18 eV, which makes the least direct gap 2.94 eV, as in HSE06. That is also its band gap.", "The transition across r²SCAN+rVV10's least direct gap, at the zone-boundary point k = (0, 1, 0), is weak: its Kane energy 2|p|²/m is 0.02 eV, as a mean over polarisations. The first transition at that point whose mean Kane energy is 1 eV or more lies 2.51 eV higher.", "Some polarisation reaches 1 per μm at 3.07 eV, but from 4.09 to 5.37 eV none does, and only at 5.39 eV do they all. The first polarisation lies along b and the last at 30° from c, 90° apart. In between, the strongest absorption falls back to 0.11 per μm, at 4.44 eV.", "Up to 10 eV, the mean ε₂, smoothed by 0.1 eV, has peaks of 0.18 at 3.2 eV, 5.9 at 6.3 eV, 7.2 at 8.7 eV and 7.0 at 9.7 eV.", "Sunlight (AM1.5G) offers 2.2 mA/cm² above the band gap of 2.94 eV, of which a film 500 nm thick on a mirror, with no reflection at its front, absorbs 1.1. With only the radiative loss of a perfect absorber with that gap, a film's efficiency would be 2.7%. That is as uncertain as the absorption near the edge.", "The shift exceeds the gap that it corrects, so the strength of the absorption near the edge is uncertain. Where that absorption is strong, the index is uncertain too, even at long wavelengths. In a magnet one shift for all transitions is crude, and those within an ion's own shell, which colour many such crystals, are missing. r²SCAN+rVV10 misplaces the f levels of Ce, so the transitions from or to them are unreliable.", "A weaker band lies below the main absorption, and the onset at 1 per μm may be either's.", "The remaining notes are on the crystal's structure and ground state.", "The magnetic order is undecided, since the lowest states are too close to rank with confidence. The spins lie 7.1 Å or more apart and hardly couple, so they would be paramagnetic at all but the lowest temperatures."]}, "run_times": {"this_property": ["HSE06 single point with band energies (12 atoms, 3×3×3 k-mesh, bands at 5 k-points, spin-polarised): 4.0 min on 16 vCPUs (Intel Xeon).", "r²SCAN+rVV10 single point with independent-particle optics, 2 runs (12 atoms, 162 k-points, spin-polarised): 51 s (1 k-point for the optics, 41 empty bands) and 11 min (80 empty bands, k·p interpolation between the k-points) on 16 vCPUs (Intel Xeon).", "Together these used 4.2 vCPU-hours."]}}